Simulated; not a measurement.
{"formula": "Sr3La3ScTe8", "space_group": "R-3m", "property": "plasma frequency and Fermi velocity", "method": {"name": "r²SCAN+rVV10", "program": "The DFT code and BoltzTraP2 26.3.1", "known_error": "In our tests on 28 metals, its plasma frequencies missed the measured ones by 13% in the median and were mostly too high, most of all in the magnets Fe and FeSn, at 1.7 and 2.6 times the measured."}, "notes": ["BoltzTraP2 interpolated the bands from 338 irreducible k-points. The sums over the Fermi surface are at 300 K, without spin–orbit coupling. The plasma frequency is Drude's, unscreened. All electrons are taken to have one mean free path λ, which isn't calculated. Correlations that make electrons heavier are left out."], "values": {"plasma_frequency_eV": 2.5, "rms_fermi_velocity_1e5_m_per_s": 4.89, "resistivity_times_mean_free_path_1e-16_ohm_m2": 39.0, "lowest_plasma_frequency_eV": 2.39, "highest_plasma_frequency_eV": 2.55, "resistivity_times_mean_free_path_along_best_axis_1e-16_ohm_m2": 38.1, "resistivity_times_mean_free_path_along_worst_axis_1e-16_ohm_m2": 41.0}, "structure": {"cell": {"a": 9.082, "c": 22.951}, "sites": [["Sr", "9d", 0.5, 0, 0.5], ["La", "9e", 0.5, 0, 0], ["Sc", "3a", 0, 0, 0], ["Te", "6c", 0, 0, 0.2509], ["Te", "18h", 0.157, 0.843, 0.0765]], "relaxed_in": "r²SCAN+rVV10", "starting_structure": "a calculated one from the Alexandria database"}, "ground_state": {"method": "r²SCAN+rVV10", "program": "dft", "energy_above_hull_meV_per_atom": 57, "magnetic_order": "none"}, "notes_on_the_results": {"notes": ["The plasma frequency is 2.55 eV in the ab plane and 2.39 along c, with a root mean square of 2.50. On their own k-mesh, these sums have 0.36 states per eV and atom at the Fermi level.", "The resistivity times λ is 38.1 × 10⁻¹⁶ Ω m² in the ab plane and 41.0 along c, with a harmonic mean of 39.0.", "The remaining notes are on the crystal's structure and ground state.", "The ground state's Fermi level lies about 0.7 eV above a gap of about 1.3 eV, with 2 electrons between them for every 15 atoms."]}, "run_times": {"this_property": ["r²SCAN+rVV10 single point with band energies, 7 runs (15 atoms, 108 k-points): from 11 s (bands at 19 k-points) to 83 s (bands at 320 k-points) on 16 vCPUs, summing to 5.4 min.", "BoltzTraP2, band interpolation and Boltzmann transport, 4 runs (15 atoms): from 3 s (4 bands, 19 irreducible k-points) to 4 s (5 bands, 338 irreducible k-points) on 4 vCPUs (AMD EPYC), summing to 14 s.", "Together these used 87 vCPU-minutes."]}}